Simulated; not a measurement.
{"formula": "LiGaUBr6", "space_group": "P-31c", "property": "electric field gradients and quadrupole couplings", "method": {"name": "r²SCAN+U (U = 1 eV on uranium)", "program": "dft", "known_error": "In our tests on 74 crystals, none a known magnet or with a U, 83 quadrupole couplings lay typically 10% from the measured ones, but small ones can be far off, and in four salts with nearly degenerate d orbitals Fe's Mössbauer splittings were mostly 1.6 to 3 times too large."}, "notes": ["The gradients are for atoms at rest. Vzz is the tensor's principal value of largest size. A coupling is the size of eQVzz/h, for the isotope's tabulated quadrupole moment Q (Stone, IAEA, INDC(NDS)-0833, 2021).", "Spin–orbit coupling is left out, which can move the gradients at and beside U. In our tests it moved some heavy elements' by next to nothing, and Bi's in Bi₂Se₃ by over half.", "The remaining notes are on the crystal's structure and ground state.", "The ground state's moments on uranium are the spins alone, without the orbital moments that spin–orbit coupling brings. The real moments on uranium, and their order, may be quite different, or they may vanish.", "In our tests on UO₂, CeO₂ and CeF₃, the gap in r²SCAN+U was about 1 to 3 eV too narrow (against the measured gaps in Chen and Kaltsoyannis, J. Phys. Chem. C 126, 11426, 2022; Lukens et al., Chemical Science, 2023; and Itoh et al., Journal of Luminescence, 2009).", "r²SCAN+U can choose the wrong magnetic order, or give one to a crystal that really has none."], "caution": "Some of these results are doubtful; see the notes after them.", "structure": {"cell": {"a": 7.103, "c": 13.54}, "sites": [["Li", "2c", "1/3", "2/3", 0.25], ["Ga", "2b", 0, 0, 0], ["U", "2d", "2/3", "1/3", 0.25], ["Br", "12i", -0.0029, 0.3562, 0.6328]], "relaxed_in": "r²SCAN+U (U = 1 eV on uranium)", "starting_structure": "a calculated one from the Alexandria database"}, "values": {"sites": {"Li": {"Vzz_1e21_V_per_m2": 0.015, "asymmetry": 0.58, "isotope": "7Li", "quadrupole_coupling_size_MHz": 0.015, "highest_NQR_line_MHz": 0.008}, "Ga": {"Vzz_1e21_V_per_m2": -0.64, "asymmetry": 0.35, "isotope": "69Ga", "quadrupole_coupling_size_MHz": 2.64, "highest_NQR_line_MHz": 1.35}, "U": {"Vzz_1e21_V_per_m2": null}, "Br": {"Vzz_1e21_V_per_m2": 10.4, "asymmetry": 0.98, "isotope": "79Br", "quadrupole_coupling_size_MHz": 77.3, "highest_NQR_line_MHz": 44.5}}}, "ground_state": {"method": "r²SCAN+U", "program": "dft", "energy_above_hull_meV_per_atom": 99, "magnetic_order": "ferromagnetic", "kind_of_order_is_decided_in_this_method": false}, "notes_on_the_results": {"notes": ["In 10²¹ V/m², Vzz comes out as −9.06 (asymmetry 0.30) at U. That isn't given as a value, since the f shell may be partly filled, and this calculation can't be relied on for which of its orbitals are filled.", "By Löwdin's projections, Br's p orbital along the axis of Vzz holds 1.68 electrons, and the two across it 1.83 each on average. These counts move charge from anions to cations, so they compare only between sites with like neighbours, and to about 0.03 electron. In our tests an imbalance of under 0.2 electron followed the gradient poorly.", "The gradients are those of the magnetic state, whose order, uneven filling of the orbitals or slight distortion can give a site a gradient or an asymmetry that the structure's symmetry forbids. Where it makes a site's atoms differ, the largest is given. Vzz runs from ±9.7 to 10.4 at Br. An NQR line leaves out the hyperfine field of that order, which would split it.", "Where the asymmetry is near 1, Vzz's sign and axis say little.", "The remaining notes are on the crystal's structure and ground state.", "The magnetic order is undecided, since the lowest states are too close to rank with confidence. The spins lie 7.1 Å or more apart and hardly couple, so they would be paramagnetic at all but the lowest temperatures.", "An order of the f orbitals strains the crystal by up to 0.5% and shifts atoms by up to 0.08 Å, which is averaged out in the structure that is given.", "The electrons with a U may settle in several states, and this is the lowest that a search found in this cell."]}, "run_times": {"this_property": ["r²SCAN+U single point with electric field gradients (18 atoms, 75 k-points, spin-polarised): 50 s on 16 vCPUs (Intel Xeon).", "r²SCAN+U single point (18 atoms, 75 k-points, spin-polarised): 55 s on 16 vCPUs (Intel Xeon).", "Together these used 28 vCPU-minutes."]}}